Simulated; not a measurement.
{"formula": "C11H8N2S", "space_group": "P2_1", "property": "electric field gradients and quadrupole couplings", "method": {"name": "r²SCAN+rVV10", "program": "dft", "known_error": "In our tests on 74 crystals, 83 quadrupole couplings of various elements lay typically 10% from the measured ones, and within 25% four times in five, though small ones can be far off."}, "notes": ["The gradients are for atoms at rest. Vzz is the tensor's principal value of largest size. A coupling is the size of eQVzz/h, for the isotope's tabulated quadrupole moment Q (Stone, IAEA, INDC(NDS)-0833, 2021). A site's number counts its element's sites in the structure's order.", "Our tests had no ²H, and no ¹⁴N in a molecule. Where water or a CH₃, NH₃ or NH₄ group turns, a measured coupling is an average, and can be far smaller.", "The remaining notes are on the crystal's structure and ground state.", "In a crystal of molecules, the gap in r²SCAN+rVV10 was typically 35 to 45% narrower than by G₀W₀ in our tests."], "caution": "Some of these results are doubtful; see the notes after them.", "structure": {"cell": {"a": 6.413, "b": 7.045, "c": 10.271, "beta": 105.92}, "sites": [["C", "2a", 0.0027, 0, 0.0021], ["C", "2a", 0.0059, 0.9775, 0.698], ["C", "2a", 0.0449, 0.9829, 0.1411], ["C", "2a", 0.1647, 0.9386, 0.9452], ["C", "2a", 0.2084, 0.4303, 0.3247], ["C", "2a", 0.2213, 0.6106, 0.5159], ["C", "2a", 0.2429, 0.9092, 0.2214], ["C", "2a", 0.338, 0.5083, 0.447], ["C", "2a", 0.366, 0.8678, 0.0239], ["C", "2a", 0.4052, 0.8531, 0.1648], ["C", "2a", 0.4827, 0.827, 0.928], ["H", "2a", 0.0774, 0.5273, 0.8102], ["H", "2a", 0.1481, 0.5583, 0.0596], ["H", "2a", 0.27, 0.343, 0.2571], ["H", "2a", 0.2659, 0.8949, 0.3293], ["H", "2a", 0.2786, 0.682, 0.6125], ["H", "2a", 0.3559, 0.2694, 0.0544], ["H", "2a", 0.4424, 0.298, 0.7724], ["H", "2a", 0.5116, 0.4882, 0.4823], ["N", "2a", 0.1729, 0.9345, 0.8131], ["N", "2a", 0.3676, 0.8664, 0.8034], ["S", "2a", 0.0491, 0.1177, 0.5697]], "relaxed_in": "r²SCAN+rVV10", "starting_structure": "a measured one from the Crystallography Open Database"}, "values": {"sites": {"C1": {"Vzz_1e21_V_per_m2": 2.39, "asymmetry": 0.38}, "C2": {"Vzz_1e21_V_per_m2": 2.27, "asymmetry": 0.39}, "C3": {"Vzz_1e21_V_per_m2": 2.89, "asymmetry": 0.09}, "C4": {"Vzz_1e21_V_per_m2": -2.72, "asymmetry": 0.06}, "C5": {"Vzz_1e21_V_per_m2": 2.01, "asymmetry": 0.29}, "C6": {"Vzz_1e21_V_per_m2": -2.55, "asymmetry": 0.32}, "C7": {"Vzz_1e21_V_per_m2": 2.72, "asymmetry": 0.1}, "C8": {"Vzz_1e21_V_per_m2": 2.16, "asymmetry": 0.13}, "C9": {"Vzz_1e21_V_per_m2": 1.83, "asymmetry": 0.4}, "C10": {"Vzz_1e21_V_per_m2": 2.77, "asymmetry": 0.24}, "C11": {"Vzz_1e21_V_per_m2": 1.79, "asymmetry": 0.91}, "H1": {"Vzz_1e21_V_per_m2": 2.86, "asymmetry": 0.06, "isotope": "2H", "quadrupole_coupling_size_MHz": 0.198, "highest_NQR_line_MHz": 0.151}, "H2": {"Vzz_1e21_V_per_m2": 2.86, "asymmetry": 0.06, "isotope": "2H", "quadrupole_coupling_size_MHz": 0.197, "highest_NQR_line_MHz": 0.151}, "H3": {"Vzz_1e21_V_per_m2": 2.96, "asymmetry": 0.06, "isotope": "2H", "quadrupole_coupling_size_MHz": 0.205, "highest_NQR_line_MHz": 0.156}, "H4": {"Vzz_1e21_V_per_m2": 2.91, "asymmetry": 0.06, "isotope": "2H", "quadrupole_coupling_size_MHz": 0.201, "highest_NQR_line_MHz": 0.154}, "H5": {"Vzz_1e21_V_per_m2": 2.77, "asymmetry": 0.09, "isotope": "2H", "quadrupole_coupling_size_MHz": 0.191, "highest_NQR_line_MHz": 0.148}, "H6": {"Vzz_1e21_V_per_m2": 2.9, "asymmetry": 0.08, "isotope": "2H", "quadrupole_coupling_size_MHz": 0.2, "highest_NQR_line_MHz": 0.154}, "H7": {"Vzz_1e21_V_per_m2": 2.89, "asymmetry": 0.06, "isotope": "2H", "quadrupole_coupling_size_MHz": 0.199, "highest_NQR_line_MHz": 0.153}, "H8": {"Vzz_1e21_V_per_m2": 2.96, "asymmetry": 0.06, "isotope": "2H", "quadrupole_coupling_size_MHz": 0.204, "highest_NQR_line_MHz": 0.156}, "N1": {"Vzz_1e21_V_per_m2": -8.68, "asymmetry": 0.32, "Vzz_axis": "at 90° to its shortest bond (to N)", "isotope": "14N", "quadrupole_coupling_size_MHz": 4.29, "highest_NQR_line_MHz": 3.56}, "N2": {"Vzz_1e21_V_per_m2": -9.59, "asymmetry": 0.67, "Vzz_axis": "along c", "isotope": "14N", "quadrupole_coupling_size_MHz": 4.74, "highest_NQR_line_MHz": 4.35}, "S": {"Vzz_1e21_V_per_m2": 16.6, "asymmetry": 0.56, "isotope": "33S", "quadrupole_coupling_size_MHz": 27.9, "highest_NQR_line_MHz": 14.7}}}, "ground_state": {"method": "r²SCAN+rVV10", "program": "dft", "energy_above_hull_meV_per_atom": 269, "magnetic_order": "none"}, "notes_on_the_results": {"notes": ["By Löwdin's projections, N1's p orbital along the axis of Vzz holds 1.53 electrons, and the two across it 1.13 each on average; N2's p orbital along the axis of Vzz holds 1.54 electrons, and the two across it 1.11 each on average. These counts move charge from anions to cations, so they compare only between sites with like neighbours, and to about 0.03 electron. In our tests such counts followed large changes of a gradient, but not always those of about 10%.", "Where the asymmetry is near 1, Vzz's sign and axis say little.", "The remaining notes are on the crystal's structure and ground state.", "Its volume ends 5% smaller than in the measured structure from which it began. The calculation leaves out thermal and zero-point expansion."]}, "run_times": {"this_property": ["r²SCAN+rVV10 single point with electric field gradients (44 atoms, 90 k-points): 22 s on 16 vCPUs (AMD EPYC).", "r²SCAN+rVV10 single point (44 atoms, 90 k-points): 32 s on 16 vCPUs (Intel Xeon).", "Together these used 14 vCPU-minutes."]}}